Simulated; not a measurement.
{"formula": "TaNb5Mo6", "space_group": "Immm", "property": "orbital make-up of the electronic states", "method": {"name": "r²SCAN, with Löwdin's projections of the states", "program": "our DFT code", "known_error": "In our tests on 61 crystals, our DFT code and VASP agreed within 0.05 eV on a centre and 1 point on a share nine times in ten, but another choice of orbitals often changes a share by 10 to 60% of itself, and typically moves a centre by 0.1 eV, or by 0.3 for an early metal's d and 0.7 for a metal's p."}, "notes": ["Our DFT code projects the states on free atoms' orbitals, made orthogonal by Löwdin's method, and our own script averages over energy, so counts and shares are approximate.", "A shell's centre is the mean energy of the middle 80% of its filled states, over all its element's atoms, and its marks are the means around their 10% and 90% points. Its count includes its share of the bonds, so a formally empty shell has one too.", "Energies are from the Fermi level, and states are counted down to −17 eV. A shell may have gaps between its marks, so its centre is a mean and needn't be a level. Weight in a distant band can pull a mark far out, and the centre too.", "Densities of states are of both spins, and are converged to about 5%, except beside narrow peaks and in dips. Those at the Fermi level are averaged over about 0.1 eV, so beside a steep edge they take in its tail.", "The rest of the states lies in shells that aren't named, such as most elements' outer s, or in no orbital, as between the atoms. Most metals' empty p shells aren't projected on, so their neighbours' counts and shares take in part of that weight.", "These states are calculated without spin–orbit coupling, which would split Ta 5d."], "values": {"filled_shells": {"Ta 5d": {"electrons_per_atom": 3.9, "centre_eV": -2.1, "lower_mark_eV": -3.8, "upper_mark_eV": -0.5}, "Nb 4d": {"electrons_per_atom": 4.2, "centre_eV": -2.1, "lower_mark_eV": -3.8, "upper_mark_eV": -0.6}, "Mo 4d": {"electrons_per_atom": 5.3, "centre_eV": -2.0, "lower_mark_eV": -3.7, "upper_mark_eV": -0.5}}, "states_at_the_fermi_level_per_eV_per_atom": 0.56, "mean_states_per_eV_per_atom_in_ranges_from_the_fermi_level": {"−1.5 to 0 eV": 1.25, "−0.3 to 0 eV": 0.69, "0 to 0.3 eV": 0.53, "0 to 1.5 eV": 0.46}, "shares_at_the_fermi_level_percent": {"Mo 4d": 48, "Nb 4d": 27, "Ta 5d": 5, "the rest": 20}, "states_at_the_fermi_level_per_eV_per_atom_of_its_element": {"Ta 5d": 0.36, "Nb 4d": 0.37, "Mo 4d": 0.54}}, "structure": {"cell": {"a": 4.552, "b": 6.435, "c": 13.656}, "sites": [["Ta", "2a", 0, 0, 0], ["Nb", "2d", 0.5, 0, 0.5], ["Nb", "4i", 0, 0, 0.3332], ["Nb", "4j", 0.5, 0, 0.1659], ["Mo", "4h", 0, 0.2496, 0.5], ["Mo", "8l", 0, 0.2502, 0.1668]], "relaxed_in": "r²SCAN", "starting_structure": "a calculated one from the Alexandria database"}, "ground_state": {"method": "r²SCAN", "program": "our DFT code", "energy_above_hull_meV_per_atom": 1, "magnetic_order": "none"}, "notes_on_the_results": {"notes": ["Within 1.5 eV of the Fermi level the density of states, per eV and atom and averaged over about 0.1 eV, is highest (1.84) at −0.75 eV. It stays above half of that from −2.38 to −0.28 eV, which reaches beyond those 1.5 eV. Within 1.5 eV of the Fermi level it is lowest (0.33) at +1.20 eV."]}, "run_times": {"this_property": ["Our DFT code, r²SCAN single point with density of states (12 atoms, 8×8×8 k-mesh, 15×15×15 k-mesh for the density of states): 62 s on 16 vCPUs (AMD EPYC)."]}}